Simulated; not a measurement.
{"formula": "Li2CdGeS4", "space_group": "Pmn2_1", "property": "relaxed structure and ground state", "method": {"name": "BEEF-vdW", "program": "VASP 6.6.1", "in_general": "The crystal is relaxed with density functional theory in VASP, a plane-wave PAW code, using BEEF-vdW, a nonlocal van der Waals functional that was trained on molecules, solids and surfaces, with spin. DFT starts from a learned potential's guess (PET-MAD or PET-OMat) where that lies near the starting structure, and from the starting structure too where the guess goes far. A few collinear magnetic orders are tried wherever a moment survives, and the relaxation keeps the starting symmetry unless such an order lowers it. All this is at 0 K, for perfectly ordered crystals, without zero-point energy, spin–orbit coupling or a Hubbard U. VASP gives the energies, forces and stresses, and our own optimiser moves the atoms and the cell, with the stress corrected for the finite cutoff."}, "structure": {"cell": {"a": 7.876, "b": 6.887, "c": 6.474}, "sites": [["Li", "4b", 0.2467, 0.1719, 0], ["Cd", "2a", 0, 0.3505, 0.4983], ["Ge", "2a", 0, 0.6748, 1], ["S", "2a", 0, 0.3627, 0.8992], ["S", "2a", 0, 0.6952, 0.347], ["S", "4b", 0.2283, 0.8342, 0.8772]], "relaxed_in": "BEEF-vdW", "starting_structure": "a measured one from the Crystallography Open Database", "before_relaxation": {"space_group": "Pmn2_1", "cell": {"a": 7.737, "b": 6.85, "c": 6.369}, "sites": [["Li", "4b", 0.2454, 0.1689, 0], ["Cd", "2a", 0, 0.3525, 0.4947], ["Ge", "2a", 0, 0.6739, 0.9981], ["S", "2a", 0, 0.3659, 0.8947], ["S", "2a", 0, 0.6928, 0.3441], ["S", "4b", 0.2293, 0.8313, 0.8768]]}}, "values": {"volume_Å3_per_atom": 21.95, "density_g_per_cm3": 3.09, "formation_energy_eV_per_atom": -0.906, "band_gap_eV": 2.34, "least_direct_gap_eV": 2.34, "magnetic_order": "none"}, "measured": ["Measured at an unlisted temperature: a = 7.737 Å, b = 6.850 Å and c = 6.369 Å (Lekse et al., Inorganic Chemistry, 2009; COD 4302973). The relaxed volume is 4.0% larger. In the measured cell, the relaxed fractional coordinates put every atom within 0.03 Å of its measured place."], "notes_on_the_results": {"notes": ["Relaxed Li₂CdGeS₄: space group Pmn2_1, 16 atoms in the primitive cell, 21.95 Å³ per atom, 3.09 g/cm³", "Neighbours: Li has 4 S at 2.41 to 2.46 Å [LiS₄ tetrahedron, angles 106 to 112°]. Cd has 4 S (1 at 2.57, 1 at 2.60 and 2 at 2.61 Å) [CdS₄ tetrahedron]. Ge has 4 S at 2.25 Å [GeS₄ tetrahedron]. S1 has 1 Ge at 2.25 Å, 2 Li at 2.43 Å and 1 Cd at 2.60 Å. S2 has 1 Ge at 2.25 Å, 2 Li at 2.41 Å and 1 Cd at 2.57 Å. S3 has 1 Ge at 2.25 Å, 2 Li at 2.45 and 2.46 Å and 1 Cd at 2.61 Å. The shortest Li–Cd distance is 3.85 Å, Li–Li 3.89 Å, Cd–Ge 3.92 Å and Li–Ge 3.94 Å.", "Formation energy: −0.906 eV per atom, from bcc Li (space group Im-3m), hcp Cd (space group P6_3/mmc), Ge (space group Fd-3m) and orthorhombic S₈ (space group Fddd).", "Magnetism: no moments survive from a start with parallel spins.", "Band gap (BEEF-vdW): 2.34 eV, direct, at Γ."]}, "run_times": {"this_calculation": ["VASP, BEEF-vdW single point, 2 runs (16 atoms): 50 s (3×3×3 k-mesh, spin-polarised, light settings) and 60 s (72 k-points) on 32 vCPUs (AMD EPYC).", "The learned potential PET-OMat, finite-difference Hessian to precondition DFT's relaxation (16 atoms): 11 s on 4 vCPUs (AMD EPYC).", "VASP, BEEF-vdW relaxation (16 atoms, 3×3×3 k-mesh, 3 steps): 1.7 min on 32 vCPUs (AMD EPYC).", "VASP, BEEF-vdW single point with band energies (16 atoms, 36 k-points, bands at 70 k-points): 1.7 min on 32 vCPUs (Intel Xeon).", "Together these used 2.8 vCPU-hours."]}}